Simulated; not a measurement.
{"formula": "NH4Al(BH4)4", "space_group": "Fddd", "property": "band gap", "method": {"name": "HSE06, without phonons or spin–orbit coupling, but for the values that name the coupling", "program": "dft", "known_error": "In our tests on crystals of molecules or rare-gas atoms, HSE06's gap was 2 to 4.6 eV narrower than our G₀W₀'s and 3.8 narrower than one measured band gap, though 0.3 above one edge of absorption."}, "notes": ["Coordinates of k are in the reciprocal axes of the conventional cell."], "values": {"band_gap_eV": 8.0, "gap_type": "indirect", "valence_top_at": "Γ", "conduction_bottom_at": "zone-boundary point k = (0, 1, 0)", "least_direct_gap_eV": 8.13, "least_direct_gap_at": "Γ", "band_gap_with_spin_orbit_eV": 8.0}, "structure": {"origin_choice": 2, "cell": {"a": 9.834, "b": 11.232, "c": 15.732}, "sites": [["N", "8a", 0.125, 0.125, 0.125], ["H", "32h", 0.0207, 0.0464, 0.7927], ["H", "32h", 0.0132, 0.3405, 0.7987], ["H", "32h", 0.0549, -0.0095, 0.676], ["H", "32h", 0.0655, 0.0716, 0.1628], ["H", "32h", 0.1352, 0.2708, 0.9561], ["Al", "8b", 0.125, 0.125, 0.625], ["B", "32h", 0.0211, 0.3031, 0.9708]], "relaxed_in": "r²SCAN+rVV10", "starting_structure": "a measured one from the Crystallography Open Database"}, "ground_state": {"method": "r²SCAN+rVV10", "program": "dft", "energy_above_hull_meV_per_atom": 6, "band_gap_eV": 7.1, "magnetic_order": "none"}, "notes_on_the_results": {"notes": ["Spin–orbit coupling doesn't change the gap in r²SCAN on this structure, and so is taken not to change HSE06's.", "The remaining notes are on the crystal's structure and ground state.", "Its volume ends 7% smaller and its cell's b ends 11% shorter than in the measured structure from which it began. The calculation leaves out thermal and zero-point expansion."]}, "run_times": {"this_property": ["HSE06 single point with band energies (52 atoms, 16 k-points, bands at 3 k-points): 20 s on 16 vCPUs (AMD EPYC).", "r²SCAN single point (52 atoms, 3×3×3 k-mesh): 12 s on 4 vCPUs (AMD EPYC).", "r²SCAN single point (52 atoms, 96 k-points): 8 s on 16 vCPUs (AMD EPYC).", "r²SCAN single point with band energies, 3 runs (52 atoms, 3×3×3 k-mesh): from 7 s (bands at 6 k-points) to 12 s (bands at 56 k-points) on 16 vCPUs (AMD EPYC), summing to 27 s.", "r²SCAN+SOC single point with band energies (52 atoms, 3×3×3 k-mesh, with a search for the band edges over many further k-points): 13 s on 16 vCPUs (AMD EPYC).", "Together these used 19 vCPU-minutes.", "Of these, the runs added for a study of the band edges with spin–orbit coupling (methods run: r²SCAN, r²SCAN+SOC) used 14 vCPU-minutes.", "A calculation may also rest on runs that weren't added for it."]}}